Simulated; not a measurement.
{"series": "Capture at the levels of O_N–H_i in β-Si₃N₄", "what_changes": "the charge", "about": "These values are gathered from the members' own records, and the series may have further members that aren't given here. A pair of members is compared in the methods that have both. The methods disagree on it if two put it in opposite orders, each by more than any stated margin, and it's otherwise too close to tell if one is within that margin. Signs are counted likewise. A percentage is null where the mean size is within the margin. Agreement between methods doesn't show that they're right.", "quantities": [{"quantity": "the level above the valence band, in eV", "methods_and_checks": ["DFT, in supercells of 120 to 224 sites, with the screened hybrid HSE06, r²SCAN with 1/ε∞ of exact exchange (DD-r²SCAN), the middle-range hybrid HISS and plain r²SCAN. Each has its own band edges and its own curves, along the line between the two charges' minima. A small v is a vacancy. HSE06's levels passed their lab check, missing 55 measured ones, mostly in Si, Ge and GaN, by 0.13 eV on average (10% of the gap), while HISS's and r²SCAN's failed it. HSE06's differences within a host missed by 0.14 eV, nearly their own mean size, its only three in oxides were about 0.4 eV too shallow, and no gate oxide or silicon nitride was checked."], "members": [{"member": "(+2/+1)", "note": "It lies on site 1 of N's 2 kinds (3 Si at a mean 1.73 Å in the crystal). +1 is never the stable charge. Its own record has further notes."}, {"member": "(-2/-3)", "note": "It lies on site 2 of N's 2 kinds (3 Si at a mean 1.74 Å in the crystal). -3 is never the stable charge. Its own record has further notes. In O_N–H_i(-2), O has left its site. In O_N–H_i(-3), O has left its site.", "HSE06": 5.54, "DD-r²SCAN": 6.12, "HISS": 6.21, "r²SCAN": 4.81}]}, {"quantity": "the mean of the two charges' relaxation energies, in eV", "methods_and_checks": ["DFT, in supercells of 120 to 224 sites, with the screened hybrid HSE06, r²SCAN with 1/ε∞ of exact exchange (DD-r²SCAN), the middle-range hybrid HISS and plain r²SCAN. Each has its own band edges and its own curves, along the line between the two charges' minima. A small v is a vacancy. These missed their lab check: 20 in HSE06, mostly in GaN, were too large by 0.17 eV on average (53% of their mean), as an offset and not a factor, though changes within a host were good to 28%."], "members": [{"member": "(+2/+1)", "note": "It lies on site 1 of N's 2 kinds (3 Si at a mean 1.73 Å in the crystal). +1 is never the stable charge. Its own record has further notes. HSE06's, HISS's and r²SCAN's rest on an extended curve."}, {"member": "(-2/-3)", "note": "It lies on site 2 of N's 2 kinds (3 Si at a mean 1.74 Å in the crystal). -3 is never the stable charge. Its own record has further notes. In O_N–H_i(-2), O has left its site. In O_N–H_i(-3), O has left its site. HSE06's and r²SCAN's rest on an extended curve.", "HSE06": 1.29, "DD-r²SCAN": 1.36, "HISS": 1.4, "r²SCAN": 1.23}]}, {"quantity": "the classical barrier to capturing an electron, in eV, where the level is in the gap and the curves give one under 2.5", "methods_and_checks": ["DFT, in supercells of 120 to 224 sites, with the screened hybrid HSE06, r²SCAN with 1/ε∞ of exact exchange (DD-r²SCAN), the middle-range hybrid HISS and plain r²SCAN. Each has its own band edges and its own curves, along the line between the two charges' minima. A small v is a vacancy. These missed their lab check: half of 16 in HSE06 were 0.12 to 2.3 eV where the measured activation energy is under 0.09, so a high one doesn't show that the real capture is slow."], "members": [{"member": "(+2/+1)", "note": "It lies on site 1 of N's 2 kinds (3 Si at a mean 1.73 Å in the crystal). +1 is never the stable charge. Its own record has further notes. HSE06's, HISS's and r²SCAN's rest on an extended curve."}, {"member": "(-2/-3)", "note": "It lies on site 2 of N's 2 kinds (3 Si at a mean 1.74 Å in the crystal). -3 is never the stable charge. Its own record has further notes. In O_N–H_i(-2), O has left its site. In O_N–H_i(-3), O has left its site.", "DD-r²SCAN": 0.06}]}]}